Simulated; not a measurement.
{"formula": "Cd2Si2AsP3", "space_group": "C2", "property": "shifts of the vibrations at Γ with pressure", "method": {"name": "harmonic modes at Γ, from force constants by perturbation theory in r²SCAN, in cells with 2% less and more volume, with the shape and atoms relaxed", "program": "The DFT code, with our own scripts for the modes and their slopes", "known_error": "In our tests on 14 insulators without moments, half of 62 measured slopes, all under 10 cm⁻¹ per GPa, were met within 0.4, and nine in ten within 1.1."}, "notes": ["A Grüneisen parameter is −d ln ν/d ln V, and a slope is that times the frequency over the bulk modulus, both at zero pressure and 0 K.", "In our tests, two codes' Grüneisen parameters differed by up to 0.15 for lines above 170 cm⁻¹, and mostly by up to 0.4 for those from 90 to 150, and none under 90 was compared. For a line near 90 cm⁻¹ that pressure softens fast, they were −5.9 and −4.4.", "Polar modes are taken at their transverse frequencies.", "The cell's angles change too, so the axes' changes needn't add up to the volume's.", "The remaining notes are on the crystal's structure and ground state.", "The gap in r²SCAN is typically 20 to 30% too narrow, by our tests."], "structure": {"cell": {"a": 12.007, "b": 5.73, "c": 5.77, "beta": 118.15}, "sites": [["Cd", "4c", 0.1289, 0, 0.8713], ["Si", "4c", 0.1271, 0.4871, 0.3822], ["As", "2a", 0, 0.7016, 0], ["P", "2b", 0, 0.2861, 0.5], ["P", "4c", 0.2497, 0.2394, 0.2969]], "relaxed_in": "r²SCAN", "starting_structure": "a calculated one from the Open Quantum Materials Database"}, "values": {"highest_mode_slope_cm-1_per_GPa": 8.9, "highest_mode_gruneisen_parameter": 1.49, "least_gruneisen_parameter_of_modes_from_50_cm-1": -1.3, "modes": [{"frequency_cm-1": 64, "symmetry": "B", "allowed_in": "Raman and infrared", "gruneisen_parameter": -1.3, "slope_cm-1_per_GPa": -1.1, "kinetic_energy_and_motion": "Cd 77%"}, {"frequency_cm-1": 65, "symmetry": "A", "allowed_in": "Raman and infrared", "gruneisen_parameter": -1.1, "slope_cm-1_per_GPa": -0.9, "kinetic_energy_and_motion": "Cd 79%"}, {"frequency_cm-1": 85, "symmetry": "A", "allowed_in": "Raman and infrared", "gruneisen_parameter": 0.5, "slope_cm-1_per_GPa": 0.5, "kinetic_energy_and_motion": "Cd 91%"}, {"frequency_cm-1": 101, "symmetry": "B", "allowed_in": "Raman and infrared", "gruneisen_parameter": 0.4, "slope_cm-1_per_GPa": 0.5, "kinetic_energy_and_motion": "Cd 41%, Si 24%, As 21%"}, {"frequency_cm-1": 137, "symmetry": "B", "allowed_in": "Raman and infrared", "gruneisen_parameter": 0.8, "slope_cm-1_per_GPa": 1.3, "kinetic_energy_and_motion": "Cd 35%, Si 25%, As 20%"}, {"frequency_cm-1": 148, "symmetry": "A", "allowed_in": "Raman and infrared", "gruneisen_parameter": 1.0, "slope_cm-1_per_GPa": 1.9, "kinetic_energy_and_motion": "Cd 43%, Si 25%, P 25%"}, {"frequency_cm-1": 200, "symmetry": "B", "allowed_in": "Raman and infrared", "gruneisen_parameter": 1.19, "slope_cm-1_per_GPa": 3.0, "kinetic_energy_and_motion": "As 73%, Cd 20%"}, {"frequency_cm-1": 206, "symmetry": "A", "allowed_in": "Raman and infrared", "gruneisen_parameter": 0.64, "slope_cm-1_per_GPa": 1.7, "kinetic_energy_and_motion": "As 50%, Si 21%, P 16%"}, {"frequency_cm-1": 235, "symmetry": "B", "allowed_in": "Raman and infrared", "gruneisen_parameter": 0.98, "slope_cm-1_per_GPa": 2.9, "kinetic_energy_and_motion": "P 45%, Si 29%, Cd 15%"}, {"frequency_cm-1": 272, "symmetry": "A", "allowed_in": "Raman and infrared", "gruneisen_parameter": 1.3, "slope_cm-1_per_GPa": 4.5, "kinetic_energy_and_motion": "P 85%"}, {"frequency_cm-1": 280, "symmetry": "A", "allowed_in": "Raman and infrared", "gruneisen_parameter": 0.9, "slope_cm-1_per_GPa": 3.2, "kinetic_energy_and_motion": "P 61%, Si 23%"}, {"frequency_cm-1": 288, "symmetry": "B", "allowed_in": "Raman and infrared", "gruneisen_parameter": 1.22, "slope_cm-1_per_GPa": 4.4, "kinetic_energy_and_motion": "P 85%"}, {"frequency_cm-1": 289, "symmetry": "B", "allowed_in": "Raman and infrared", "gruneisen_parameter": 0.92, "slope_cm-1_per_GPa": 3.4, "kinetic_energy_and_motion": "P 93%"}, {"frequency_cm-1": 315, "symmetry": "A", "allowed_in": "Raman and infrared", "gruneisen_parameter": 0.86, "slope_cm-1_per_GPa": 3.4, "kinetic_energy_and_motion": "P 76%, Si 20%"}, {"frequency_cm-1": 328, "symmetry": "B", "allowed_in": "Raman and infrared", "gruneisen_parameter": 1.22, "slope_cm-1_per_GPa": 5.1, "kinetic_energy_and_motion": "P 51%, Si 27%, As 21%; stretches Si–As"}, {"frequency_cm-1": 407, "symmetry": "A", "allowed_in": "Raman and infrared", "gruneisen_parameter": 1.27, "slope_cm-1_per_GPa": 6.5, "kinetic_energy_and_motion": "Si 76%, P 19%; stretches Si–As"}, {"frequency_cm-1": 425, "symmetry": "B", "allowed_in": "Raman and infrared", "gruneisen_parameter": 1.54, "slope_cm-1_per_GPa": 8.3, "kinetic_energy_and_motion": "P 49%, Si 46%; stretches Si–P"}, {"frequency_cm-1": 441, "symmetry": "A", "allowed_in": "Raman and infrared", "gruneisen_parameter": 1.4, "slope_cm-1_per_GPa": 7.8, "kinetic_energy_and_motion": "Si 64%, P 36%; stretches Si–P"}, {"frequency_cm-1": 444, "symmetry": "B", "allowed_in": "Raman and infrared", "gruneisen_parameter": 1.28, "slope_cm-1_per_GPa": 7.2, "kinetic_energy_and_motion": "Si 63%, P 36%; stretches Si–P"}, {"frequency_cm-1": 469, "symmetry": "A", "allowed_in": "Raman and infrared", "gruneisen_parameter": 1.47, "slope_cm-1_per_GPa": 8.7, "kinetic_energy_and_motion": "Si 52%, P 47%; stretches Si–P"}, {"frequency_cm-1": 475, "symmetry": "B", "allowed_in": "Raman and infrared", "gruneisen_parameter": 1.49, "slope_cm-1_per_GPa": 8.9, "kinetic_energy_and_motion": "P 51%, Si 49%; stretches Si–P"}], "bulk_modulus_GPa": 79, "percent_change_of_axes_for_1_percent_of_volume": {"a": 0.36, "b": 0.31, "c": 0.31}}, "ground_state": {"method": "r²SCAN", "program": "dft", "energy_above_hull_meV_per_atom": 3, "magnetic_order": "none"}, "notes_on_the_results": {"notes": ["A separate calculation of its harmonic spectrum, by frozen waves, found no imaginary mode at its own wavevectors."]}, "run_times": {"this_property": ["r²SCAN relaxation in a fixed cell, 7 runs (8 atoms, 240 k-points): from 8 s (1 step) to 20 s (5 steps) on 16 vCPUs (AMD EPYC), summing to 1.8 min.", "r²SCAN DFPT Γ-point phonons with their ground state, 3 runs (8 atoms, 96 k-points): 15 to 22 s each on 16 vCPUs (AMD EPYC), summing to 58 s.", "Together these used 45 vCPU-minutes."]}}